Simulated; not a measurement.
{"material": "amorphous Dy₁O₀.₉₁N₀.₃₉ on GaN", "family": "amorphous insulators on GaN and silicon carbide", "design": {"channel": "GaN", "host": "Dy", "guest": null, "share": 0.3, "nitrogen": 0.3}, "what": "one periodic stack of amorphous Dy₁O₀.₉₁N₀.₃₉ and GaN(0001), with two interfaces", "formula": "Dy46Ga120H18N140O48", "method": "Quenched from the melt with the learned potential PET-MAD, and partly relaxed in r²SCAN (our DFT code) with the channel's inner planes held. The barriers use this stack's line-up, HSE06 edges for the channel, and dielectric-dependent PBE0 edges for the vibrating glass. The channel is two mirrored halves, whose backs are capped with hydrogen and face each other across a gap.", "check_against_measurements": {"summary": "Barriers for holes were compared with 18 photoemission values from three groups, mostly of simple oxides on GaN. A change of insulator within one group's values was 0.63 eV off, against 1.03 eV for predicting no change, but among the metal oxides alone it was hardly better than predicting no change. Barriers for electrons failed the same check (1.6 eV off, no better than no change), and oxynitrides, the interface's own dipole and the other properties are unchecked.", "properties": {"barrier for holes": {"bar": "missed, with an error in a change of 0.63 eV, where 0.5 was allowed and predicting no change gives 1.03", "least_change_taken_as_resolved": "0.65 eV"}}, "failed": {"barrier for electrons": "an error in a change of 1.63 eV, against a bar of 0.50 and 1.60 for predicting no change"}}, "known_limit": "Against 12 measured cases on GaN and SiC, ten of this method's conduction edges were within about 0.8 eV, as often high as low. MgO's was about 3 eV too low, and that of an oxide of Al and Ti 1.5 eV too high. So a change in the barrier for electrons between insulators was no better than predicting none. Where our DFT code holds a lanthanide's 4f shell in the core, it uses pslibrary's PAW files with an added f projector. That projector was set by agreement with VASP, so a repeat in VASP isn't wholly independent.", "caveats": ["The learned potential treated Dy as Y. DFT has Dy with its 4f shell in the core, so the edges leave out any 4f levels.", "By our own rule, a cell is partly crystallised if its cations' strongest Bragg peak is over half a perfect crystal's. Glassy ones have 0.15 to 0.4 of it, and some lie between.", "The hybrid's gaps of these glasses can miss those of real films by about 2 eV either way. Silica's is 9.9 eV against a measured 8.9 (Afanas'ev and Stesmans, 2000), and MgO's barriers on GaN are 2.3 eV for holes and 0.1 for electrons, against a measured 1.2 and 2.8 (Supardan and colleagues, 2019)."], "quench_ps": 13.8, "partly_crystallised": false, "strongest_bragg_peak_of_the_cations": 0.473, "barriers_ev": {"electrons": 0.245, "holes": -0.175}, "r2scan_gap_at_one_k_point_ev": 1.947, "largest_force_left_ev_angstrom": 0.07, "structure_from_learned_potential": {"lattice_angstrom": [[9.567, 5.524, 0.0], [-9.567, 5.524, 0.0], [0.0, 0.0, 47.938]], "sites_fractional": [["Ga", 0.9983, 0.5033, 0.587], ["Ga", 0.1787, 0.8552, 0.5862], ["Ga", 0.9866, 0.9945, 0.5852], ["Ga", 0.1826, 0.3243, 0.5845], ["Ga", 0.3201, 0.6599, 0.5844], ["Ga", 0.3289, 0.1862, 0.5876], ["Ga", 0.5099, 0.5187, 0.5866], ["Ga", 0.654, 0.845, 0.5847], ["Ga", 0.5136, 0.9954, 0.5841], ["Ga", 0.649, 0.3218, 0.5876], ["Ga", 0.8442, 0.6704, 0.5872], ["Ga", 0.8451, 0.1861, 0.585], ["N", 0.1612, 0.676, 0.5731], ["N", 0.3491, 0.0189, 0.574], ["N", 0.1555, 0.1522, 0.5695], ["N", 0.3374, 0.5026, 0.5717], ["N", 0.485, 0.8217, 0.5687], ["N", 0.4984, 0.3454, 0.5725], ["N", 0.6788, 0.6843, 0.5737], ["N", 0.8272, 0.0074, 0.5724], ["N", 0.6719, 0.1707, 0.5715], ["N", 0.8251, 0.4932, 0.5737], ["N", 0.0047, 0.8382, 0.5722], ["N", 0.0175, 0.3452, 0.5725], ["Ga", 0.1657, 0.6681, 0.5317], ["Ga", 0.3357, 0.0032, 0.5321], ["Ga", 0.1656, 0.1646, 0.53], ["Ga", 0.3344, 0.5005, 0.5311], ["Ga", 0.4982, 0.8317, 0.5294], ["Ga", 0.4998, 0.3347, 0.5317], ["Ga", 0.6687, 0.6689, 0.532], ["Ga", 0.8329, 0.0012, 0.5312], ["Ga", 0.6676, 0.1678, 0.5311], ["Ga", 0.8318, 0.4986, 0.5323], ["Ga", 0.0008, 0.834, 0.5315], ["Ga", 0.003, 0.3354, 0.5315], ["N", 0.0, 0.5, 0.5178], ["N", 0.1667, 0.8333, 0.5178], ["N", 0.0, 0.0, 0.5178], ["N", 0.1667, 0.3333, 0.5178], ["N", 0.3333, 0.6667, 0.5178], ["N", 0.3333, 0.1667, 0.5178], ["N", 0.5, 0.5, 0.5178], ["N", 0.6667, 0.8333, 0.5178], ["N", 0.5, 0.0, 0.5178], ["N", 0.6667, 0.3333, 0.5178], ["N", 0.8333, 0.6667, 0.5178], ["N", 0.8333, 0.1667, 0.5178], ["Ga", 0.0, 0.5, 0.4769], ["Ga", 0.1667, 0.8333, 0.4769], ["Ga", 0.0, 0.0, 0.4769], ["Ga", 0.1667, 0.3333, 0.4769], ["Ga", 0.3333, 0.6667, 0.4769], ["Ga", 0.3333, 0.1667, 0.4769], ["Ga", 0.5, 0.5, 0.4769], ["Ga", 0.6667, 0.8333, 0.4769], ["Ga", 0.5, 0.0, 0.4769], ["Ga", 0.6667, 0.3333, 0.4769], ["Ga", 0.8333, 0.6667, 0.4769], ["Ga", 0.8333, 0.1667, 0.4769], ["N", 0.1667, 0.6667, 0.4636], ["N", 0.3333, 1.0, 0.4636], ["N", 0.1667, 0.1667, 0.4636], ["N", 0.3333, 0.5, 0.4636], ["N", 0.5, 0.8333, 0.4636], ["N", 0.5, 0.3333, 0.4636], ["N", 0.6667, 0.6667, 0.4636], ["N", 0.8333, 1.0, 0.4636], ["N", 0.6667, 0.1667, 0.4636], ["N", 0.8333, 0.5, 0.4636], ["N", 0.0, 0.8333, 0.4636], ["N", 1.0, 0.3333, 0.4636], ["Ga", 0.1667, 0.6667, 0.4228], ["Ga", 0.3333, 1.0, 0.4228], ["Ga", 0.1667, 0.1667, 0.4228], ["Ga", 0.3333, 0.5, 0.4228], ["Ga", 0.5, 0.8333, 0.4228], ["Ga", 0.5, 0.3333, 0.4228], ["Ga", 0.6667, 0.6667, 0.4228], ["Ga", 0.8333, 1.0, 0.4228], ["Ga", 0.6667, 0.1667, 0.4228], ["Ga", 0.8333, 0.5, 0.4228], ["Ga", 0.0, 0.8333, 0.4228], ["Ga", 1.0, 0.3333, 0.4228], ["N", 0.0, 0.5, 0.4094], ["N", 0.1667, 0.8333, 0.4094], ["N", 0.0, 0.0, 0.4094], ["N", 0.1667, 0.3333, 0.4094], ["N", 0.3333, 0.6667, 0.4094], ["N", 0.3333, 0.1667, 0.4094], ["N", 0.5, 0.5, 0.4094], ["N", 0.6667, 0.8333, 0.4094], ["N", 0.5, 0.0, 0.4094], ["N", 0.6667, 0.3333, 0.4094], ["N", 0.8333, 0.6667, 0.4094], ["N", 0.8333, 0.1667, 0.4094], ["Ga", 0.0, 0.5, 0.3686], ["Ga", 0.1667, 0.8333, 0.3686], ["Ga", 0.0, 0.0, 0.3686], ["Ga", 0.1667, 0.3333, 0.3686], ["Ga", 0.3333, 0.6667, 0.3686], ["Ga", 0.3333, 0.1667, 0.3686], ["Ga", 0.5, 0.5, 0.3686], ["Ga", 0.6667, 0.8333, 0.3686], ["Ga", 0.5, 0.0, 0.3686], ["Ga", 0.6667, 0.3333, 0.3686], ["Ga", 0.8333, 0.6667, 0.3686], ["Ga", 0.8333, 0.1667, 0.3686], ["N", 0.1667, 0.6667, 0.3552], ["N", 0.3333, 1.0, 0.3552], ["N", 0.1667, 0.1667, 0.3552], ["N", 0.3333, 0.5, 0.3552], ["N", 0.5, 0.8333, 0.3552], ["N", 0.5, 0.3333, 0.3552], ["N", 0.6667, 0.6667, 0.3552], ["N", 0.8333, 1.0, 0.3552], ["N", 0.6667, 0.1667, 0.3552], ["N", 0.8333, 0.5, 0.3552], ["N", 0.0, 0.8333, 0.3552], ["N", 1.0, 0.3333, 0.3552], ["H", 0.3333, 1.0, 0.3339], ["H", 0.1667, 0.1667, 0.3339], ["H", 0.3333, 0.5, 0.3339], ["H", 0.5, 0.8333, 0.3339], ["H", 0.6667, 0.6667, 0.3339], ["H", 0.6667, 0.1667, 0.3339], ["H", 0.8333, 0.5, 0.3339], ["H", 0.0, 0.8333, 0.3339], ["H", 1.0, 0.3333, 0.3339], ["Ga", 0.0094, 0.5036, 0.999], ["Ga", 0.1594, 0.8467, 0.9957], ["Ga", 0.9902, 0.0052, 0.9972], ["Ga", 0.1645, 0.3282, 0.0008], ["Ga", 0.3284, 0.6661, 0.0095], ["Ga", 0.3473, 0.1713, 0.9988], ["Ga", 0.4972, 0.5101, 0.9977], ["Ga", 0.668, 0.8303, 0.9997], ["Ga", 0.4996, 0.9907, 0.9969], ["Ga", 0.6639, 0.3334, 0.0088], ["Ga", 0.8296, 0.6583, 0.9973], ["Ga", 0.8312, 0.183, 0.9976], ["N", 0.1649, 0.6781, 0.0132], ["N", 0.3349, 0.9987, 0.0117], ["N", 0.1701, 0.1616, 0.0118], ["N", 0.3272, 0.497, 0.0149], ["N", 0.5014, 0.8292, 0.0146], ["N", 0.5008, 0.3443, 0.0143], ["N", 0.6693, 0.6653, 0.0131], ["N", 0.8266, 0.0085, 0.0124], ["N", 0.658, 0.1622, 0.0141], ["N", 0.839, 0.4988, 0.0131], ["N", 0.9892, 0.8336, 0.0114], ["N", 0.0016, 0.3362, 0.0136], ["Ga", 0.164, 0.6688, 0.0547], ["Ga", 0.3334, 0.9992, 0.0529], ["Ga", 0.1667, 0.1645, 0.0533], ["Ga", 0.3329, 0.4974, 0.0554], ["Ga", 0.5029, 0.8354, 0.0552], ["Ga", 0.4974, 0.3344, 0.0551], ["Ga", 0.6674, 0.6664, 0.0536], ["Ga", 0.833, 0.0014, 0.0532], ["Ga", 0.6659, 0.1634, 0.0548], ["Ga", 0.8363, 0.5027, 0.0547], ["Ga", 0.9984, 0.8338, 0.0527], ["Ga", 0.9998, 0.3332, 0.0541], ["N", 0.0, 0.5, 0.0675], ["N", 0.1667, 0.8333, 0.0675], ["N", 0.0, 0.0, 0.0675], ["N", 0.1667, 0.3333, 0.0675], ["N", 0.3333, 0.6667, 0.0675], ["N", 0.3333, 0.1667, 0.0675], ["N", 0.5, 0.5, 0.0675], ["N", 0.6667, 0.8333, 0.0675], ["N", 0.5, 0.0, 0.0675], ["N", 0.6667, 0.3333, 0.0675], ["N", 0.8333, 0.6667, 0.0675], ["N", 0.8333, 0.1667, 0.0675], ["Ga", 0.0, 0.5, 0.1084], ["Ga", 0.1667, 0.8333, 0.1084], ["Ga", 0.0, 0.0, 0.1084], ["Ga", 0.1667, 0.3333, 0.1084], ["Ga", 0.3333, 0.6667, 0.1084], ["Ga", 0.3333, 0.1667, 0.1084], ["Ga", 0.5, 0.5, 0.1084], ["Ga", 0.6667, 0.8333, 0.1084], ["Ga", 0.5, 0.0, 0.1084], ["Ga", 0.6667, 0.3333, 0.1084], ["Ga", 0.8333, 0.6667, 0.1084], ["Ga", 0.8333, 0.1667, 0.1084], ["N", 0.1667, 0.6667, 0.1217], ["N", 0.3333, 1.0, 0.1217], ["N", 0.1667, 0.1667, 0.1217], ["N", 0.3333, 0.5, 0.1217], ["N", 0.5, 0.8333, 0.1217], ["N", 0.5, 0.3333, 0.1217], ["N", 0.6667, 0.6667, 0.1217], ["N", 0.8333, 1.0, 0.1217], ["N", 0.6667, 0.1667, 0.1217], ["N", 0.8333, 0.5, 0.1217], ["N", 0.0, 0.8333, 0.1217], ["N", 1.0, 0.3333, 0.1217], ["Ga", 0.1667, 0.6667, 0.1625], ["Ga", 0.3333, 1.0, 0.1625], ["Ga", 0.1667, 0.1667, 0.1625], ["Ga", 0.3333, 0.5, 0.1625], ["Ga", 0.5, 0.8333, 0.1625], ["Ga", 0.5, 0.3333, 0.1625], ["Ga", 0.6667, 0.6667, 0.1625], ["Ga", 0.8333, 1.0, 0.1625], ["Ga", 0.6667, 0.1667, 0.1625], ["Ga", 0.8333, 0.5, 0.1625], ["Ga", 0.0, 0.8333, 0.1625], ["Ga", 1.0, 0.3333, 0.1625], ["N", 0.0, 0.5, 0.1759], ["N", 0.1667, 0.8333, 0.1759], ["N", 0.0, 0.0, 0.1759], ["N", 0.1667, 0.3333, 0.1759], ["N", 0.3333, 0.6667, 0.1759], ["N", 0.3333, 0.1667, 0.1759], ["N", 0.5, 0.5, 0.1759], ["N", 0.6667, 0.8333, 0.1759], ["N", 0.5, 0.0, 0.1759], ["N", 0.6667, 0.3333, 0.1759], ["N", 0.8333, 0.6667, 0.1759], ["N", 0.8333, 0.1667, 0.1759], ["Ga", 0.0, 0.5, 0.2167], ["Ga", 0.1667, 0.8333, 0.2167], ["Ga", 0.0, 0.0, 0.2167], ["Ga", 0.1667, 0.3333, 0.2167], ["Ga", 0.3333, 0.6667, 0.2167], ["Ga", 0.3333, 0.1667, 0.2167], ["Ga", 0.5, 0.5, 0.2167], ["Ga", 0.6667, 0.8333, 0.2167], ["Ga", 0.5, 0.0, 0.2167], ["Ga", 0.6667, 0.3333, 0.2167], ["Ga", 0.8333, 0.6667, 0.2167], ["Ga", 0.8333, 0.1667, 0.2167], ["N", 0.1667, 0.6667, 0.2301], ["N", 0.3333, 1.0, 0.2301], ["N", 0.1667, 0.1667, 0.2301], ["N", 0.3333, 0.5, 0.2301], ["N", 0.5, 0.8333, 0.2301], ["N", 0.5, 0.3333, 0.2301], ["N", 0.6667, 0.6667, 0.2301], ["N", 0.8333, 1.0, 0.2301], ["N", 0.6667, 0.1667, 0.2301], ["N", 0.8333, 0.5, 0.2301], ["N", 0.0, 0.8333, 0.2301], ["N", 1.0, 0.3333, 0.2301], ["H", 0.3333, 1.0, 0.2513], ["H", 0.1667, 0.1667, 0.2513], ["H", 0.3333, 0.5, 0.2513], ["H", 0.5, 0.8333, 0.2513], ["H", 0.6667, 0.6667, 0.2513], ["H", 0.6667, 0.1667, 0.2513], ["H", 0.8333, 0.5, 0.2513], ["H", 0.0, 0.8333, 0.2513], ["H", 1.0, 0.3333, 0.2513], ["O", 0.8841, 0.2289, 0.6237], ["N", 0.7048, 0.4905, 0.6715], ["O", 0.7581, 0.6948, 0.7338], ["O", 0.8224, 0.5665, 0.8238], ["O", 0.2525, 0.1164, 0.9125], ["N", 0.2725, 0.7702, 0.9187], ["Dy", 0.7872, 0.027, 0.6421], ["Dy", 0.6935, 0.3303, 0.9392], ["N", 0.2583, 0.2727, 0.6195], ["Dy", 0.4657, 0.032, 0.6446], ["O", 0.1531, 0.3856, 0.7268], ["N", 0.8172, 0.2379, 0.9596], ["Dy", 0.4139, 0.6664, 0.8164], ["O", 0.2818, 0.6195, 0.6229], ["N", 0.4736, 0.5362, 0.9602], ["N", 0.886, 0.2463, 0.7869], ["O", 0.0756, 0.5371, 0.9619], ["Dy", 0.673, 0.6472, 0.934], ["O", 0.3434, 0.8169, 0.8023], ["Dy", 0.7186, 0.8625, 0.8733], ["Dy", 0.4178, 0.7133, 0.9421], ["O", 0.0862, 0.8464, 0.8075], ["O", 0.818, 0.3483, 0.7156], ["Dy", 0.0379, 0.3626, 0.9355], ["Dy", 0.2753, 0.7717, 0.8742], ["Dy", 0.4496, 0.8679, 0.7612], ["O", 0.5121, 0.5246, 0.7943], ["Dy", 0.9045, 0.9277, 0.7298], ["N", 0.3617, 0.8278, 0.6775], ["N", 0.4804, 0.3968, 0.7282], ["Dy", 0.8097, 0.7168, 0.6586], ["O", 0.4287, 0.2064, 0.9625], ["O", 0.0743, 0.492, 0.678], ["Dy", 0.1028, 0.3317, 0.7727], ["O", 0.8677, 0.8119, 0.9035], ["O", 0.9084, 0.9605, 0.7734], ["O", 0.9043, 0.6807, 0.6239], ["O", 0.3407, 0.4863, 0.6725], ["O", 0.5059, 0.0481, 0.7307], ["Dy", 0.1347, 0.0523, 0.649], ["Dy", 0.8571, 0.5144, 0.8688], ["Dy", 0.7182, 0.4802, 0.7174], ["O", 0.587, 0.661, 0.8468], ["Dy", 0.0397, 0.974, 0.9293], ["O", 0.8102, 0.5945, 0.9593], ["Dy", 0.0465, 0.6731, 0.9331], ["O", 0.2455, 0.4382, 0.913], ["Dy", 0.7285, 0.6908, 0.8127], ["O", 0.3635, 0.1338, 0.7923], ["N", 0.505, 0.9453, 0.9592], ["O", 0.1566, 0.3089, 0.963], ["O", 0.4752, 0.7384, 0.7278], ["O", 0.5981, 0.0583, 0.7857], ["Dy", 0.4668, 0.6962, 0.6483], ["Dy", 0.714, 0.1649, 0.8727], ["O", 0.9978, 0.4975, 0.6259], ["Dy", 0.0597, 0.8821, 0.8501], ["Dy", 0.4087, 0.324, 0.8163], ["O", 0.3358, 0.1628, 0.6739], ["Dy", 0.4828, 0.3761, 0.6488], ["N", 0.1878, 0.5215, 0.7973], ["Dy", 0.1446, 0.3989, 0.6428], ["O", 0.5528, 0.728, 0.9064], ["N", 0.2843, 0.5916, 0.8554], ["O", 0.3365, 0.3288, 0.8574], ["N", 0.182, 0.0757, 0.736], ["Dy", 0.5459, 0.6079, 0.7497], ["O", 0.6782, 0.1201, 0.669], ["Dy", 0.3414, 0.3361, 0.9392], ["O", 0.0599, 0.1973, 0.6727], ["Dy", 0.7386, 0.197, 0.7509], ["O", 0.9431, 0.0284, 0.9603], ["N", 0.5736, 0.2554, 0.8414], ["O", 0.224, 0.9098, 0.6254], ["Dy", 0.11, 0.7059, 0.6482], ["N", 0.8953, 0.3573, 0.8508], ["O", 0.5486, 0.5742, 0.6252], ["Dy", 0.7626, 0.0117, 0.8039], ["O", 0.6004, 0.7966, 0.7851], ["O", 0.1763, 0.2355, 0.804], ["O", 0.6671, 0.3401, 0.7659], ["O", 0.6669, 0.8118, 0.961], ["N", 0.6244, 0.9783, 0.8448], ["Dy", 0.763, 0.3477, 0.8103], ["N", 0.0379, 0.8388, 0.6789], ["Dy", 0.1299, 0.0347, 0.7831], ["Dy", 0.1092, 0.3967, 0.838], ["Dy", 0.4497, 0.2036, 0.7507], ["O", 0.8772, 0.4525, 0.913], ["O", 0.5402, 0.4292, 0.9083], ["Dy", 0.2733, 0.2875, 0.7054], ["O", 0.809, 0.0646, 0.7221], ["Dy", 0.1341, 0.6898, 0.786], ["N", 0.5783, 0.9297, 0.619], ["O", 0.5682, 0.1671, 0.9078], ["O", 0.6803, 0.8355, 0.6708], ["O", 0.0498, 0.711, 0.8738], ["N", 0.219, 0.7578, 0.7423], ["Dy", 0.7849, 0.3571, 0.6493], ["O", 0.8004, 0.0623, 0.8996], ["N", 0.5838, 0.2622, 0.6255], ["O", 0.2941, 0.9818, 0.8579], ["N", 0.1333, 0.8772, 0.9569], ["Dy", 0.4132, 0.5281, 0.8805], ["Dy", 0.2548, 0.6249, 0.7088], ["Dy", 0.2256, 0.9203, 0.7092], ["O", 0.9394, 0.9677, 0.6241], ["Dy", 0.7326, 0.0186, 0.9431], ["O", 0.8639, 0.8909, 0.8369], ["Dy", 0.459, 0.0327, 0.8226], ["Dy", 0.3599, 0.9978, 0.9371], ["Dy", 0.9625, 0.2855, 0.7012], ["Dy", 0.5862, 0.9399, 0.6993], ["Dy", 0.4268, 0.2155, 0.8802]]}, "structure_after_r2scan": {"lattice_angstrom": [[9.567, 5.524, 0.0], [-9.567, 5.524, 0.0], [0.0, 0.0, 47.938]], "sites_fractional": [["Ga", 0.9977, 0.5, 0.5874], ["Ga", 0.1789, 0.8515, 0.5863], ["Ga", 0.9874, 0.9917, 0.5853], ["Ga", 0.1832, 0.3208, 0.5846], ["Ga", 0.3199, 0.6559, 0.5847], ["Ga", 0.3281, 0.1821, 0.5878], ["Ga", 0.5099, 0.5145, 0.5866], ["Ga", 0.6538, 0.8405, 0.5843], ["Ga", 0.5135, 0.9923, 0.5845], ["Ga", 0.6497, 0.3186, 0.5881], ["Ga", 0.845, 0.6681, 0.5875], ["Ga", 0.8457, 0.1835, 0.5854], ["N", 0.1613, 0.6727, 0.5733], ["N", 0.3491, 0.0156, 0.5741], ["N", 0.1554, 0.1493, 0.5693], ["N", 0.3378, 0.4992, 0.5717], ["N", 0.4845, 0.8184, 0.5687], ["N", 0.4986, 0.3416, 0.5727], ["N", 0.6789, 0.6808, 0.5737], ["N", 0.8274, 0.0048, 0.5726], ["N", 0.6723, 0.1676, 0.5718], ["N", 0.8254, 0.4911, 0.5739], ["N", 0.0053, 0.8357, 0.5723], ["N", 0.0179, 0.3426, 0.5728], ["Ga", 0.1655, 0.6678, 0.5319], ["Ga", 0.3359, 0.0032, 0.5323], ["Ga", 0.1654, 0.1643, 0.53], ["Ga", 0.3345, 0.5002, 0.5312], ["Ga", 0.4979, 0.8314, 0.5294], ["Ga", 0.4999, 0.3344, 0.5319], ["Ga", 0.6689, 0.6685, 0.532], ["Ga", 0.833, 0.0012, 0.5313], ["Ga", 0.6677, 0.1676, 0.5313], ["Ga", 0.8316, 0.4982, 0.5325], ["Ga", 0.0009, 0.8338, 0.5316], ["Ga", 0.0033, 0.3353, 0.5317], ["N", 0.0, 0.5, 0.5178], ["N", 0.1667, 0.8333, 0.5178], ["N", 0.0, 0.0, 0.5178], ["N", 0.1667, 0.3333, 0.5178], ["N", 0.3333, 0.6667, 0.5178], ["N", 0.3333, 0.1667, 0.5178], ["N", 0.5, 0.5, 0.5178], ["N", 0.6667, 0.8333, 0.5178], ["N", 0.5, 0.0, 0.5178], ["N", 0.6667, 0.3333, 0.5178], ["N", 0.8333, 0.6667, 0.5178], ["N", 0.8333, 0.1667, 0.5178], ["Ga", 0.0, 0.5, 0.4769], ["Ga", 0.1667, 0.8333, 0.4769], ["Ga", 0.0, 0.0, 0.4769], ["Ga", 0.1667, 0.3333, 0.4769], ["Ga", 0.3333, 0.6667, 0.4769], ["Ga", 0.3333, 0.1667, 0.4769], ["Ga", 0.5, 0.5, 0.4769], ["Ga", 0.6667, 0.8333, 0.4769], ["Ga", 0.5, 0.0, 0.4769], ["Ga", 0.6667, 0.3333, 0.4769], ["Ga", 0.8333, 0.6667, 0.4769], ["Ga", 0.8333, 0.1667, 0.4769], ["N", 0.1667, 0.6667, 0.4636], ["N", 0.3333, 1.0, 0.4636], ["N", 0.1667, 0.1667, 0.4636], ["N", 0.3333, 0.5, 0.4636], ["N", 0.5, 0.8333, 0.4636], ["N", 0.5, 0.3333, 0.4636], ["N", 0.6667, 0.6667, 0.4636], ["N", 0.8333, 1.0, 0.4636], ["N", 0.6667, 0.1667, 0.4636], ["N", 0.8333, 0.5, 0.4636], ["N", 0.0, 0.8333, 0.4636], ["N", 1.0, 0.3333, 0.4636], ["Ga", 0.1667, 0.6667, 0.4228], ["Ga", 0.3333, 1.0, 0.4228], ["Ga", 0.1667, 0.1667, 0.4228], ["Ga", 0.3333, 0.5, 0.4228], ["Ga", 0.5, 0.8333, 0.4228], ["Ga", 0.5, 0.3333, 0.4228], ["Ga", 0.6667, 0.6667, 0.4228], ["Ga", 0.8333, 1.0, 0.4228], ["Ga", 0.6667, 0.1667, 0.4228], ["Ga", 0.8333, 0.5, 0.4228], ["Ga", 0.0, 0.8333, 0.4228], ["Ga", 1.0, 0.3333, 0.4228], ["N", 0.0, 0.5, 0.4094], ["N", 0.1667, 0.8333, 0.4094], ["N", 0.0, 0.0, 0.4094], ["N", 0.1667, 0.3333, 0.4094], ["N", 0.3333, 0.6667, 0.4094], ["N", 0.3333, 0.1667, 0.4094], ["N", 0.5, 0.5, 0.4094], ["N", 0.6667, 0.8333, 0.4094], ["N", 0.5, 0.0, 0.4094], ["N", 0.6667, 0.3333, 0.4094], ["N", 0.8333, 0.6667, 0.4094], ["N", 0.8333, 0.1667, 0.4094], ["Ga", 0.0, 0.5, 0.3686], ["Ga", 0.1667, 0.8333, 0.3686], ["Ga", 0.0, 0.0, 0.3686], ["Ga", 0.1667, 0.3333, 0.3686], ["Ga", 0.3333, 0.6667, 0.3686], ["Ga", 0.3333, 0.1667, 0.3686], ["Ga", 0.5, 0.5, 0.3686], ["Ga", 0.6667, 0.8333, 0.3686], ["Ga", 0.5, 0.0, 0.3686], ["Ga", 0.6667, 0.3333, 0.3686], ["Ga", 0.8333, 0.6667, 0.3686], ["Ga", 0.8333, 0.1667, 0.3686], ["N", 0.1667, 0.6667, 0.3552], ["N", 0.3333, 1.0, 0.3552], ["N", 0.1667, 0.1667, 0.3552], ["N", 0.3333, 0.5, 0.3552], ["N", 0.5, 0.8333, 0.3552], ["N", 0.5, 0.3333, 0.3552], ["N", 0.6667, 0.6667, 0.3552], ["N", 0.8333, 1.0, 0.3552], ["N", 0.6667, 0.1667, 0.3552], ["N", 0.8333, 0.5, 0.3552], ["N", 0.0, 0.8333, 0.3552], ["N", 1.0, 0.3333, 0.3552], ["H", 0.3333, 1.0, 0.3339], ["H", 0.1667, 0.1667, 0.3339], ["H", 0.3333, 0.5, 0.3339], ["H", 0.5, 0.8333, 0.3339], ["H", 0.6667, 0.6667, 0.3339], ["H", 0.6667, 0.1667, 0.3339], ["H", 0.8333, 0.5, 0.3339], ["H", 0.0, 0.8333, 0.3339], ["H", 1.0, 0.3333, 0.3339], ["Ga", 0.0093, 0.5024, 0.999], ["Ga", 0.1599, 0.8454, 0.9955], ["Ga", 0.9906, 0.0041, 0.9971], ["Ga", 0.165, 0.3272, 0.0005], ["Ga", 0.3288, 0.6653, 0.0088], ["Ga", 0.348, 0.1695, 0.9987], ["Ga", 0.4974, 0.5091, 0.9973], ["Ga", 0.6682, 0.8283, 0.9993], ["Ga", 0.5007, 0.9894, 0.9967], ["Ga", 0.6643, 0.3324, 0.0078], ["Ga", 0.8304, 0.6574, 0.9974], ["Ga", 0.8316, 0.1823, 0.9972], ["N", 0.1652, 0.6768, 0.013], ["N", 0.3355, 0.9974, 0.0118], ["N", 0.1704, 0.1606, 0.0118], ["N", 0.3272, 0.4962, 0.0147], ["N", 0.5022, 0.8277, 0.0144], ["N", 0.5015, 0.3428, 0.014], ["N", 0.6698, 0.6642, 0.0131], ["N", 0.827, 0.0072, 0.0122], ["N", 0.659, 0.162, 0.0138], ["N", 0.8393, 0.4977, 0.0131], ["N", 0.99, 0.8331, 0.0114], ["N", 0.0022, 0.3355, 0.0135], ["Ga", 0.1642, 0.6688, 0.0544], ["Ga", 0.3334, 0.9989, 0.0527], ["Ga", 0.1668, 0.1644, 0.0531], ["Ga", 0.3328, 0.4974, 0.0551], ["Ga", 0.5029, 0.8351, 0.0549], ["Ga", 0.4978, 0.3345, 0.0547], ["Ga", 0.6674, 0.6664, 0.0534], ["Ga", 0.8328, 0.0013, 0.053], ["Ga", 0.6658, 0.1635, 0.0545], ["Ga", 0.836, 0.5022, 0.0545], ["Ga", 0.9983, 0.8338, 0.0526], ["Ga", 0.9998, 0.3331, 0.0539], ["N", 0.0, 0.5, 0.0675], ["N", 0.1667, 0.8333, 0.0675], ["N", 0.0, 0.0, 0.0675], ["N", 0.1667, 0.3333, 0.0675], ["N", 0.3333, 0.6667, 0.0675], ["N", 0.3333, 0.1667, 0.0675], ["N", 0.5, 0.5, 0.0675], ["N", 0.6667, 0.8333, 0.0675], ["N", 0.5, 0.0, 0.0675], ["N", 0.6667, 0.3333, 0.0675], ["N", 0.8333, 0.6667, 0.0675], ["N", 0.8333, 0.1667, 0.0675], ["Ga", 0.0, 0.5, 0.1084], ["Ga", 0.1667, 0.8333, 0.1084], ["Ga", 0.0, 0.0, 0.1084], ["Ga", 0.1667, 0.3333, 0.1084], ["Ga", 0.3333, 0.6667, 0.1084], ["Ga", 0.3333, 0.1667, 0.1084], ["Ga", 0.5, 0.5, 0.1084], ["Ga", 0.6667, 0.8333, 0.1084], ["Ga", 0.5, 0.0, 0.1084], ["Ga", 0.6667, 0.3333, 0.1084], ["Ga", 0.8333, 0.6667, 0.1084], ["Ga", 0.8333, 0.1667, 0.1084], ["N", 0.1667, 0.6667, 0.1217], ["N", 0.3333, 1.0, 0.1217], ["N", 0.1667, 0.1667, 0.1217], ["N", 0.3333, 0.5, 0.1217], ["N", 0.5, 0.8333, 0.1217], ["N", 0.5, 0.3333, 0.1217], ["N", 0.6667, 0.6667, 0.1217], ["N", 0.8333, 1.0, 0.1217], ["N", 0.6667, 0.1667, 0.1217], ["N", 0.8333, 0.5, 0.1217], ["N", 0.0, 0.8333, 0.1217], ["N", 1.0, 0.3333, 0.1217], ["Ga", 0.1667, 0.6667, 0.1625], ["Ga", 0.3333, 1.0, 0.1625], ["Ga", 0.1667, 0.1667, 0.1625], ["Ga", 0.3333, 0.5, 0.1625], ["Ga", 0.5, 0.8333, 0.1625], ["Ga", 0.5, 0.3333, 0.1625], ["Ga", 0.6667, 0.6667, 0.1625], ["Ga", 0.8333, 1.0, 0.1625], ["Ga", 0.6667, 0.1667, 0.1625], ["Ga", 0.8333, 0.5, 0.1625], ["Ga", 0.0, 0.8333, 0.1625], ["Ga", 1.0, 0.3333, 0.1625], ["N", 0.0, 0.5, 0.1759], ["N", 0.1667, 0.8333, 0.1759], ["N", 0.0, 0.0, 0.1759], ["N", 0.1667, 0.3333, 0.1759], ["N", 0.3333, 0.6667, 0.1759], ["N", 0.3333, 0.1667, 0.1759], ["N", 0.5, 0.5, 0.1759], ["N", 0.6667, 0.8333, 0.1759], ["N", 0.5, 0.0, 0.1759], ["N", 0.6667, 0.3333, 0.1759], ["N", 0.8333, 0.6667, 0.1759], ["N", 0.8333, 0.1667, 0.1759], ["Ga", 0.0, 0.5, 0.2167], ["Ga", 0.1667, 0.8333, 0.2167], ["Ga", 0.0, 0.0, 0.2167], ["Ga", 0.1667, 0.3333, 0.2167], ["Ga", 0.3333, 0.6667, 0.2167], ["Ga", 0.3333, 0.1667, 0.2167], ["Ga", 0.5, 0.5, 0.2167], ["Ga", 0.6667, 0.8333, 0.2167], ["Ga", 0.5, 0.0, 0.2167], ["Ga", 0.6667, 0.3333, 0.2167], ["Ga", 0.8333, 0.6667, 0.2167], ["Ga", 0.8333, 0.1667, 0.2167], ["N", 0.1667, 0.6667, 0.2301], ["N", 0.3333, 1.0, 0.2301], ["N", 0.1667, 0.1667, 0.2301], ["N", 0.3333, 0.5, 0.2301], ["N", 0.5, 0.8333, 0.2301], ["N", 0.5, 0.3333, 0.2301], ["N", 0.6667, 0.6667, 0.2301], ["N", 0.8333, 1.0, 0.2301], ["N", 0.6667, 0.1667, 0.2301], ["N", 0.8333, 0.5, 0.2301], ["N", 0.0, 0.8333, 0.2301], ["N", 1.0, 0.3333, 0.2301], ["H", 0.3333, 1.0, 0.2513], ["H", 0.1667, 0.1667, 0.2513], ["H", 0.3333, 0.5, 0.2513], ["H", 0.5, 0.8333, 0.2513], ["H", 0.6667, 0.6667, 0.2513], ["H", 0.6667, 0.1667, 0.2513], ["H", 0.8333, 0.5, 0.2513], ["H", 0.0, 0.8333, 0.2513], ["H", 1.0, 0.3333, 0.2513], ["O", 0.8835, 0.2217, 0.6241], ["N", 0.7053, 0.484, 0.6718], ["O", 0.7604, 0.6871, 0.7336], ["O", 0.8226, 0.5569, 0.8232], ["O", 0.2543, 0.1122, 0.9122], ["N", 0.273, 0.7648, 0.9183], ["Dy", 0.7817, 0.0165, 0.6414], ["Dy", 0.6918, 0.3259, 0.9377], ["N", 0.2583, 0.2648, 0.6195], ["Dy", 0.4618, 0.0228, 0.6453], ["O", 0.156, 0.3757, 0.7269], ["N", 0.8185, 0.2348, 0.9592], ["Dy", 0.4176, 0.6589, 0.816], ["O", 0.2804, 0.6123, 0.6229], ["N", 0.4726, 0.5337, 0.96], ["N", 0.8906, 0.2382, 0.7858], ["O", 0.0738, 0.5347, 0.9617], ["Dy", 0.676, 0.6429, 0.9337], ["O", 0.3476, 0.8093, 0.802], ["Dy", 0.7229, 0.8584, 0.8728], ["Dy", 0.425, 0.7127, 0.9414], ["O", 0.0927, 0.8391, 0.8069], ["O", 0.8183, 0.338, 0.7142], ["Dy", 0.0403, 0.3621, 0.9352], ["Dy", 0.277, 0.7656, 0.8737], ["Dy", 0.4543, 0.8598, 0.7611], ["O", 0.5172, 0.5195, 0.7944], ["Dy", 0.9072, 0.9191, 0.73], ["N", 0.3619, 0.8195, 0.6775], ["N", 0.4836, 0.3884, 0.7284], ["Dy", 0.8112, 0.7114, 0.6597], ["O", 0.4271, 0.2013, 0.9625], ["O", 0.0761, 0.4814, 0.678], ["Dy", 0.1092, 0.3249, 0.7728], ["O", 0.8702, 0.8036, 0.9045], ["O", 0.9128, 0.9524, 0.7734], ["O", 0.906, 0.6803, 0.6242], ["O", 0.3396, 0.4816, 0.6725], ["O", 0.5106, 0.0388, 0.7307], ["Dy", 0.1345, 0.0479, 0.6495], ["Dy", 0.8611, 0.5077, 0.8676], ["Dy", 0.7201, 0.4721, 0.7176], ["O", 0.5917, 0.657, 0.8468], ["Dy", 0.0421, 0.9693, 0.9292], ["O", 0.8129, 0.595, 0.9597], ["Dy", 0.047, 0.6697, 0.9325], ["O", 0.2473, 0.4313, 0.9125], ["Dy", 0.732, 0.6853, 0.8127], ["O", 0.3697, 0.1267, 0.7922], ["N", 0.5071, 0.9424, 0.9592], ["O", 0.1569, 0.307, 0.9628], ["O", 0.4766, 0.7285, 0.7275], ["O", 0.603, 0.0507, 0.7854], ["Dy", 0.465, 0.6873, 0.6486], ["Dy", 0.7193, 0.1612, 0.8723], ["O", 0.9946, 0.4913, 0.6262], ["Dy", 0.0659, 0.8761, 0.8491], ["Dy", 0.4165, 0.3178, 0.8159], ["O", 0.3387, 0.1542, 0.6735], ["Dy", 0.4873, 0.3697, 0.6492], ["N", 0.1937, 0.5144, 0.7973], ["Dy", 0.1458, 0.3929, 0.6431], ["O", 0.5562, 0.7242, 0.9059], ["N", 0.2877, 0.5859, 0.8552], ["O", 0.3465, 0.3271, 0.857], ["N", 0.1874, 0.0684, 0.7358], ["Dy", 0.5495, 0.6008, 0.7498], ["O", 0.6751, 0.1085, 0.6687], ["Dy", 0.3413, 0.3313, 0.9389], ["O", 0.0676, 0.1914, 0.6728], ["Dy", 0.7433, 0.1889, 0.7502], ["O", 0.945, 0.0246, 0.9602], ["N", 0.5787, 0.2477, 0.8413], ["O", 0.2237, 0.9018, 0.6255], ["Dy", 0.1075, 0.6988, 0.6482], ["N", 0.9016, 0.3518, 0.8498], ["O", 0.5446, 0.5653, 0.625], ["Dy", 0.7673, 0.0048, 0.8029], ["O", 0.6041, 0.7903, 0.7845], ["O", 0.1838, 0.2289, 0.8037], ["O", 0.6729, 0.3325, 0.7652], ["O", 0.6684, 0.8085, 0.9607], ["N", 0.6326, 0.9755, 0.8445], ["Dy", 0.7681, 0.3399, 0.8098], ["N", 0.0381, 0.8312, 0.6792], ["Dy", 0.1355, 0.0284, 0.783], ["Dy", 0.116, 0.3905, 0.8376], ["Dy", 0.455, 0.194, 0.7506], ["O", 0.8771, 0.4483, 0.9124], ["O", 0.5442, 0.4218, 0.9095], ["Dy", 0.2774, 0.2782, 0.7058], ["O", 0.8119, 0.0545, 0.7216], ["Dy", 0.1393, 0.6826, 0.7859], ["N", 0.574, 0.9232, 0.6191], ["O", 0.5708, 0.1604, 0.9071], ["O", 0.6802, 0.8265, 0.6704], ["O", 0.0543, 0.7031, 0.8719], ["N", 0.2208, 0.7491, 0.7422], ["Dy", 0.7845, 0.3461, 0.6508], ["O", 0.8045, 0.0577, 0.8992], ["N", 0.5868, 0.2576, 0.626], ["O", 0.2991, 0.9774, 0.8577], ["N", 0.1362, 0.8737, 0.9568], ["Dy", 0.4163, 0.5239, 0.8803], ["Dy", 0.2574, 0.616, 0.7087], ["Dy", 0.2259, 0.9099, 0.7092], ["O", 0.9409, 0.9651, 0.6239], ["Dy", 0.7383, 0.0168, 0.9426], ["O", 0.8693, 0.8837, 0.837], ["Dy", 0.4646, 0.0258, 0.8225], ["Dy", 0.3608, 0.9918, 0.9364], ["Dy", 0.9683, 0.2772, 0.7013], ["Dy", 0.5886, 0.9309, 0.6993], ["Dy", 0.4296, 0.2089, 0.8799]]}, "definitions": "The barrier for holes is the channel's valence edge less the insulator's, and that for electrons is the insulator's conduction edge less the channel's. By our own rule, the glass's valence edge passes over one filled level for every 20 anions, which in oxides usually puts it 0.2 to 0.7 eV under the highest, and with nitrogen can put it further. Its conduction edge passes over up to as many empty levels that are spread over fewer than ten atoms.", "run_times": ["r²SCAN and HSE06 on the channel's crystal in our DFT code (4 atoms): 11 s on 16 vCPUs (Intel Xeon).", "melt, quench and vibrations of the glass with PET-MAD, 6 runs (99 atoms): 1,450 to 2,124 s each on 4 vCPUs (AMD EPYC).", "r²SCAN relaxation of the glass in our DFT code, 6 runs (99 atoms): 302 to 860 s each on 16 vCPUs (Intel Xeon).", "levels of the glass in our DFT code, once with HSE06 and twice with dielectric-dependent PBE0, 6 runs (99 atoms): 347 to 723 s each on 16 vCPUs (Intel Xeon).", "melt and quench of the insulator on the channel with PET-MAD, 10 runs (282 atoms): 694 to 2,727 s each on 16 vCPUs (AMD EPYC, Intel Xeon).", "r²SCAN relaxation of the stack in our DFT code, 10 runs (372 atoms): 492 to 1,086 s each on 16 vCPUs (Intel Xeon)."]}